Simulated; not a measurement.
{"formula": "La2YMg", "space_group": "I4/mmm", "property": "magnetic ground state among collinear orders", "method": {"name": "r²SCAN", "program": "dft", "known_error": "On metals with no moment on V to Ni or in an f shell in our tests, it told rightly whether a magnet has a net moment or is an antiferromagnet in 4 of 7, gave moments to 7 of 18 that have no magnetic order, and made weak magnets' moments several times too large. Its competing phases and elements may have used any of our builds. Put on one zero, their energies agreed within 0.13 meV per atom in nine of ten, but about one magnetic run in fifty ended in another state."}, "notes": ["The moments are spins alone, and a site's is that within a sphere whose radius is about 0.4 of its atom's shortest bond.", "A label such as La2 counts that element's sites, in the structure's order.", "r²SCAN can give a metal moments that are too large, or that the real one lacks, and can choose the wrong order."], "caution": "Some of these results are doubtful; see the notes after them.", "values": {"magnetic_order": "antiferromagnetic", "kind_of_order_is_decided_in_this_method": true, "net_moment_μB_per_formula_unit": 0.0, "site_moments_μB": {"La2": [0.22, -0.22], "Y": [0.07, -0.07]}, "list_of_orders": [{"order": "the ground state's order (spins opposed in none of the La2–La2 pairs at 4.85 Å and all at 5.39 Å)", "energy_meV_per_magnetic_atom": -39}, {"order": "spins opposed in none of the La2–Y pairs at 4.06 Å, all of the La2–La2 pairs at 4.85 Å and none at 5.39 Å", "energy_meV_per_magnetic_atom": -24}, {"order": "spins opposed in all of the La2–Y pairs at 4.06 Å, all of the La2–La2 pairs at 4.85 Å and none at 5.39 Å (0.2 μB on Y)", "energy_meV_per_magnetic_atom": -11.1}, {"order": "no moments", "energy_meV_per_magnetic_atom": 0}]}, "structure": {"cell": {"a": 5.418, "c": 18.4}, "sites": [["La", "4c", 0, 0.5, 0], ["La", "4e", 0, 0, 0.139], ["Y", "4e", 0, 0, 0.3579], ["Mg", "4d", 0, 0.5, 0.25]], "relaxed_in": "r²SCAN", "starting_structure": "a calculated one from the Alexandria database"}, "ground_state": {"method": "r²SCAN", "program": "dft", "energy_above_hull_meV_per_atom": 16}, "notes_on_the_results": {"notes": ["By their coarse meshes of k-points, the list's energies can be several meV off.", "Spins are parallel out to 5.12 Å, and opposed in all of the La2–La2 pairs at 5.42 Å and in half at 5.60 Å. The spins form alternating (110) layers, 3.8 Å apart.", "This is the lowest state found from nine collinear starts. The list's distances and energies, per magnetic atom, are from rougher runs with fewer k-points, on the structure relaxed from parallel spins. With the two compared states relaxed and with the full k-points, this state lies 70 meV per magnetic atom below the state without moments. The atoms that count as magnetic here are half of the La."]}}